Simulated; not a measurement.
{"formula": "Sc2Zr8O19", "space_group": "P-4m2", "property": "second-order optical susceptibility", "method": {"name": "r²SCAN perturbation theory to third order, for the electrons at low frequency with the ions held", "program": "The DFT code, with our own scripts for the figures over directions", "known_error": "In our tests on 17 crystals with gaps over 1.5 eV in r²SCAN, a main entry was typically 15% from the one measured with infrared light and at worst 3 times it, in NaNO₂, and small entries were far rougher."}, "notes": ["The response has local fields but no excitons, and keeps r²SCAN's own gap, which is about 3.4 eV on its k-mesh, though a mesh can miss the band edges.", "d is half of χ⁽²⁾, in Voigt's notation with x, y and z along a, b and c. Symmetry, and Kleinman's at low frequency, gives the entries that aren't listed, and all change sign in the inverted crystal.", "A powder's d is Kurtz and Perry's root mean square over orientations, which ignores phase matching. The largest d is a size, without its sign.", "Miller's ratio is the powder's d over the cube of the mean linear susceptibility.", "The remaining notes are on the crystal's structure and ground state.", "The gap in r²SCAN is typically 20 to 30% too narrow, by our tests."], "values": {"powder_d_pm_per_V": 0.69, "largest_d_with_pump_and_harmonic_polarised_alike_pm_per_V": 0.95, "light_polarised_for_that_d": "at θ = 55° from z and φ = 0° from x", "d_pm_per_V": {"d31": 0.82}, "refractive_indices_for_light_polarised": {"across c": 2.27, "along c": 2.175}, "miller_ratio_pm_per_V": 0.011}, "structure": {"cell": {"a": 3.597, "c": 25.477}, "sites": [["Sc", "2g", 0, 0.5, 0.4479], ["Zr", "2g", 0, 0.5, 0.05], ["Zr", "2g", 0, 0.5, 0.2519], ["Zr", "2g", 0, 0.5, 0.6458], ["Zr", "2g", 0, 0.5, 0.8495], ["O", "1a", 0, 0, 0], ["O", "1b", 0.5, 0.5, 0], ["O", "1c", 0.5, 0.5, 0.5], ["O", "2e", 0, 0, 0.1048], ["O", "2e", 0, 0, 0.2091], ["O", "2e", 0, 0, 0.313], ["O", "2e", 0, 0, 0.4172], ["O", "2f", 0.5, 0.5, 0.0962], ["O", "2f", 0.5, 0.5, 0.1939], ["O", "2f", 0.5, 0.5, 0.2934], ["O", "2f", 0.5, 0.5, 0.3942]], "relaxed_in": "r²SCAN", "starting_structure": "a calculated one from the Alexandria database"}, "ground_state": {"method": "r²SCAN", "program": "dft", "energy_above_hull_meV_per_atom": 77, "magnetic_order": "none"}, "run_times": {"this_property": ["r²SCAN DFPT Raman tensors and χ⁽²⁾ with their ground state (29 atoms, 25 k-points, 36-point k-mesh for the density and further k-points of its own for the field's response): 72 s on 16 vCPUs (AMD EPYC)."]}}